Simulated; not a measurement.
{"material": "amorphous SiO₂/largely crystalline HfO₂ with an oxide layer of Ge, at 3.6×10¹⁴ cations/cm²", "family": "thinner and thicker dipole layers between amorphous silica and largely crystalline hafnia", "design": {"dopant": "Ge", "codopant": null, "share": 50, "cations": 4}, "added_cations_1e14_per_cm2": {"Ge": 3.63}, "method": "Learned potentials made this structure. NEP89 quenched the two films, and PET-MAD relaxed them, and then, with every mass set to 25 u, melted the middle of the stack at 5000 K, held it at 3200 K for 4.5 ps, cooled it to 1400 K in 9 ps and then to 100 K, and relaxed it. r²SCAN at 500 eV (PAW, Γ point, dipole correction) then relaxed it for up to 12 steps, towards 0.12 eV/Å. Atoms tagged 0 stayed where the potentials put them, and those tagged 2 moved as one body. The undoped stacks' and crystalline oxides' values were calculated beforehand in the DFT code, with the same PAW files. A threshold shift is the vacuum step of a blank, which is the same stack with a layer of HfO₂, less this stack's. The blank's layer has as many cations as this one. What HSE06 adds to the blank is taken from a blank with eight. No cell was tested for whether bonds still join the silica to the hafnia.", "check_against_measurements": "At this dose the method failed its check. With La, Al and Y, mean shifts from the blank were 0.165 V off, where predicting no shift gives 0.166, though the three came out in the measured order. From the stack with no layer, which wasn't the check's zero, they were 0.05 V off. The measured values were interpolated or scaled from other doses, and the other elements and quantities are unchecked at this one. No measured shift was compared for Ge.", "limits": "There is no silicon channel, gate metal or fixed charge, and the layer was put at the interface by hand. The potentials have no explicit long-range electrostatics. PET-MAD's energies favour large dipoles more than r²SCAN's do, so it probably exaggerates differences between layers. The slab's free faces can set its gap. The melt's height is fixed by an assumed volume for each oxide, which the added thickness mostly repeats.", "note": "This is one small glass. Its step scatters from glass to glass by 0.6 to 1.2 V, depending on the layer, so only the mean of many is a prediction. A state's shares are as the DFT code divides it among the atoms, and another division would give other shares.", "zero_of_the_shifts": "The blank only adds HfO₂ to HfO₂, which should shift nothing, yet its vacuum step lies 0.21 ± 0.05 V from that of the stack with no layer, for an unknown cause. So the zero of these shifts is unsure by about that much, and those from the blank were mostly more negative than the measured ones.", "threshold_shift_of_all_cells_V": {"mean": 0.013, "standard_error": 0.075, "cells": 125, "mean_from_the_stack_with_no_layer": 0.232}, "r2SCAN": {"vacuum_step_hafnia_less_silica_eV": -1.788, "slab_gap_eV": 4.435, "highest_filled_state_shares": {"O": 0.96, "Si": 0.0, "Hf": 0.04, "Ge": 0.0}, "lowest_empty_state_shares": {"O": 0.4, "Si": 0.0, "Hf": 0.59, "Ge": 0.0}, "threshold_shift_V": 0.414, "largest_force_left_eV_per_angstrom": 0.114, "dopants": {"Ge": {"effective_coordination_number": 3.98, "oxygen_bond_angstrom": 1.757, "share_of_its_oxygens_on_Si": 0.5, "share_of_its_oxygens_on_Hf": 0.36}}, "Si_O_Si_bridges": 42, "oxygens_on_one_Si": 12, "O_O_bonds": 0}, "structure_from_the_learned_potentials": {"cell_angstrom": [10.5, 10.5, 28.0], "elements": "O O O O Si O Si O O O O O Si O O Si Si Si O Si Si O O O Si O Si O O Si O O O Si O O O O O Si Si O O Si O O O O O Si Si O O O O O O Si Si O Si O O O Si Si O O Si O O Si O Hf Hf O O O O O O O O O O O O Hf O O Hf Hf O O O Hf Hf O O Hf O Hf Hf O Hf Hf Hf Hf O O Hf O Hf O O O O O O O O O O Hf O O O O Hf Hf Hf Hf O O O O Hf O Hf O O Hf O O Ge O O O O O Ge Ge O O O Ge", "tags": "010011110010000101000110111100010010000011101100100010111111000110101101212112222211122112221222111211121121112222121111211121222112122222212111111111111111", "positions_angstrom": [[7.958, 3.794, 7.72], [6.182, 8.571, 10.091], [5.118, 6.359, 5.42], [9.864, 5.05, 6.169], [2.947, 9.599, 9.685], [0.93, 2.773, 9.888], [3.962, 5.083, 10.726], [6.814, 10.03, 12.506], [9.252, 0.925, 7.871], [0.346, 1.408, 5.738], [4.875, 4.13, 11.705], [6.62, 9.999, 7.734], [1.799, 3.466, 8.682], [5.679, 4.941, 7.509], [5.818, 0.955, 5.561], [7.878, 9.37, 15.742], [1.825, 1.175, 6.416], [6.381, 7.034, 10.568], [1.164, 7.209, 6.627], [4.845, 2.131, 6.112], [5.746, 4.946, 5.876], [6.427, 3.584, 9.758], [6.309, 1.948, 11.781], [1.703, 10.051, 6.421], [1.06, 1.242, 10.456], [5.118, 6.123, 10.145], [8.988, 4.506, 12.887], [7.688, 4.238, 11.911], [5.318, 7.782, 7.749], [0.31, 5.913, 7.201], [3.46, 8.271, 6.075], [2.555, 2.712, 13.807], [8.858, 8.914, 8.9], [5.643, 9.071, 8.683], [3.004, 8.632, 11.0], [2.117, 8.838, 8.5], [7.311, 4.863, 5.411], [4.976, 3.59, 5.36], [1.847, 2.175, 7.704], [2.095, 8.552, 6.902], [9.125, 7.392, 9.401], [9.194, 9.03, 16.631], [8.085, 0.579, 10.391], [9.296, 1.217, 6.242], [9.364, 6.087, 12.821], [3.104, 4.198, 9.591], [4.357, 10.012, 9.001], [9.771, 6.56, 8.226], [7.766, 6.61, 9.842], [6.4, 3.652, 8.193], [5.002, 7.804, 6.149], [8.697, 2.614, 5.666], [10.209, 7.297, 10.586], [8.28, 0.032, 5.692], [0.05, 0.139, 9.877], [9.197, 8.634, 12.561], [3.055, 6.079, 11.673], [9.087, 0.014, 9.229], [7.531, 0.884, 11.927], [1.149, 7.568, 12.682], [6.719, 10.214, 6.096], [3.318, 1.574, 5.838], [5.481, 2.404, 7.622], [0.922, 1.229, 12.046], [10.137, 7.357, 12.193], [8.514, 4.124, 6.223], [2.48, 0.582, 10.088], [6.064, 8.851, 5.472], [6.34, 3.494, 11.356], [6.603, 7.174, 12.184], [1.253, 4.799, 7.933], [2.706, 7.588, 12.224], [6.246, 2.379, 20.817], [8.691, 9.508, 18.589], [7.71, 2.377, 22.209], [3.975, 8.795, 16.53], [10.172, 4.059, 19.007], [0.993, 5.88, 20.82], [0.993, 9.384, 20.816], [0.996, 2.383, 20.826], [8.968, 9.393, 20.619], [3.757, 7.633, 22.576], [1.406, 8.156, 15.597], [9.787, 2.658, 16.864], [1.946, 5.654, 16.966], [6.563, 4.125, 22.639], [3.72, 9.394, 20.62], [8.74, 2.194, 14.963], [7.695, 0.431, 15.395], [3.755, 4.131, 22.586], [5.133, 7.628, 21.11], [7.715, 5.876, 22.208], [2.303, 0.027, 14.786], [1.318, 7.632, 22.629], [8.971, 2.38, 20.627], [5.127, 0.63, 21.109], [6.084, 4.221, 17.433], [4.842, 2.589, 17.386], [7.213, 2.634, 16.601], [10.377, 0.633, 21.111], [9.943, 0.61, 19.008], [5.928, 7.459, 17.322], [3.401, 9.348, 18.508], [6.568, 7.628, 22.635], [3.374, 5.758, 18.497], [5.985, 0.968, 16.85], [7.715, 9.381, 22.206], [3.27, 2.111, 18.502], [7.512, 0.674, 18.362], [4.803, 7.621, 18.948], [2.465, 5.88, 22.206], [6.242, 9.379, 20.82], [2.464, 2.381, 22.214], [9.003, 4.132, 22.583], [2.277, 2.474, 16.611], [1.311, 0.63, 22.638], [8.519, 4.06, 14.365], [2.25, 0.4, 18.439], [3.489, 8.093, 13.601], [7.61, 4.113, 18.765], [9.002, 0.629, 22.584], [10.052, 7.688, 18.891], [4.929, 4.413, 19.069], [8.628, 5.939, 18.512], [6.56, 0.63, 22.635], [10.438, 3.808, 12.524], [3.753, 0.633, 22.582], [1.314, 4.134, 22.64], [10.38, 7.633, 21.107], [8.728, 2.331, 18.506], [0.746, 7.29, 17.185], [10.379, 4.129, 21.115], [7.498, 7.715, 18.676], [8.97, 5.882, 20.623], [9.007, 7.634, 22.576], [3.722, 5.878, 20.623], [2.464, 9.384, 22.204], [3.72, 2.385, 20.628], [5.127, 4.126, 21.114], [2.25, 7.629, 18.533], [6.244, 5.876, 20.824], [0.807, 3.977, 17.324], [4.702, 5.802, 16.958], [7.202, 5.92, 16.976], [7.487, 8.496, 12.908], [9.97, 5.706, 17.019], [4.629, 1.114, 15.368], [7.469, 8.258, 14.649], [4.828, 0.427, 18.702], [8.532, 1.506, 13.02], [0.884, 2.488, 13.214], [2.882, 8.902, 15.072], [2.326, 3.925, 18.742], [6.579, 9.313, 16.783], [0.154, 1.938, 14.671], [2.956, 1.625, 15.148]]}, "structure_after_r2SCAN": {"cell_angstrom": [10.5, 10.5, 28.0], "elements": "O O O O Si O Si O O O O O Si O O Si Si Si O Si Si O O O Si O Si O O Si O O O Si O O O O O Si Si O O Si O O O O O Si Si O O O O O O Si Si O Si O O O Si Si O O Si O O Si O Hf Hf O O O O O O O O O O O O Hf O O Hf Hf O O O Hf Hf O O Hf O Hf Hf O Hf Hf Hf Hf O O Hf O Hf O O O O O O O O O O Hf O O O O Hf Hf Hf Hf O O O O Hf O Hf O O Hf O O Ge O O O O O Ge Ge O O O Ge", "tags": "010011110010000101000110111100010010000011101100100010111111000110101101212112222211122112221222111211121121112222121111211121222112122222212111111111111111", "positions_angstrom": [[7.958, 3.794, 7.72], [6.145, 8.544, 10.088], [5.118, 6.359, 5.42], [9.864, 5.05, 6.169], [2.941, 9.587, 9.699], [0.932, 2.762, 9.891], [3.886, 5.058, 10.689], [6.62, 9.925, 12.393], [9.252, 0.925, 7.871], [0.346, 1.408, 5.738], [4.789, 4.112, 11.676], [6.62, 9.999, 7.734], [1.799, 3.466, 8.682], [5.679, 4.941, 7.509], [5.818, 0.955, 5.561], [7.533, 9.008, 15.68], [1.825, 1.175, 6.416], [6.291, 6.964, 10.434], [1.164, 7.209, 6.627], [4.845, 2.131, 6.112], [5.746, 4.946, 5.876], [6.412, 3.603, 9.758], [6.189, 1.891, 11.706], [1.703, 10.051, 6.421], [1.02, 1.23, 10.466], [4.996, 6.094, 10.055], [8.803, 4.462, 12.981], [7.552, 4.204, 11.959], [5.318, 7.782, 7.749], [0.31, 5.913, 7.201], [3.46, 8.271, 6.075], [2.307, 2.484, 13.842], [8.858, 8.914, 8.9], [5.643, 9.071, 8.683], [2.951, 8.587, 10.999], [2.117, 8.838, 8.5], [7.311, 4.863, 5.411], [4.976, 3.59, 5.36], [1.847, 2.175, 7.704], [2.095, 8.552, 6.902], [9.019, 7.357, 9.352], [8.784, 8.565, 16.631], [8.007, 0.534, 10.35], [9.296, 1.217, 6.242], [9.204, 6.047, 12.986], [3.095, 4.155, 9.55], [4.357, 10.012, 9.001], [9.771, 6.56, 8.226], [7.616, 6.567, 9.6], [6.4, 3.652, 8.193], [5.002, 7.804, 6.149], [8.697, 2.614, 5.666], [9.948, 7.119, 10.634], [8.28, 0.032, 5.692], [0.022, 0.131, 9.861], [9.046, 8.588, 12.551], [2.938, 6.022, 11.619], [9.064, 0.007, 9.216], [7.368, 0.78, 11.852], [0.993, 7.509, 12.596], [6.719, 10.214, 6.096], [3.318, 1.574, 5.838], [5.481, 2.404, 7.622], [0.723, 1.215, 12.035], [9.952, 7.272, 12.228], [8.514, 4.124, 6.223], [2.451, 0.553, 10.156], [6.064, 8.851, 5.472], [6.245, 3.454, 11.342], [6.552, 7.024, 12.041], [1.253, 4.799, 7.933], [2.559, 7.517, 12.175], [5.612, 1.923, 20.774], [8.088, 9.06, 18.548], [7.077, 1.92, 22.167], [3.526, 8.463, 16.529], [9.574, 3.631, 18.95], [0.359, 5.423, 20.777], [0.36, 8.928, 20.774], [0.362, 1.926, 20.784], [8.335, 8.936, 20.576], [3.123, 7.177, 22.533], [1.013, 7.753, 15.558], [9.285, 2.161, 16.872], [1.378, 5.25, 16.917], [5.93, 3.669, 22.596], [3.086, 8.937, 20.578], [8.377, 1.974, 14.936], [7.417, 0.089, 15.39], [3.122, 3.675, 22.544], [4.499, 7.171, 21.068], [7.082, 5.42, 22.166], [1.783, -0.286, 14.833], [0.685, 7.176, 22.586], [8.338, 1.924, 20.585], [4.493, 0.173, 21.066], [5.52, 3.812, 17.365], [4.416, 2.091, 17.359], [6.688, 2.302, 16.393], [9.744, 0.176, 21.069], [9.346, 0.149, 18.982], [5.37, 7.081, 17.294], [2.828, 8.976, 18.484], [5.935, 7.171, 22.592], [2.789, 5.354, 18.437], [5.566, 0.569, 16.697], [7.082, 8.925, 22.163], [2.785, 1.719, 18.457], [6.942, 0.278, 18.294], [4.208, 7.182, 18.909], [1.832, 5.423, 22.163], [5.609, 8.922, 20.778], [1.83, 1.924, 22.171], [8.369, 3.675, 22.54], [1.877, 2.111, 16.581], [0.678, 0.173, 22.595], [8.293, 3.887, 14.402], [1.705, 0.041, 18.372], [3.249, 7.944, 13.62], [7.018, 3.664, 18.69], [8.369, 0.173, 22.541], [9.459, 7.226, 18.855], [4.294, 3.921, 18.995], [8.071, 5.5, 18.453], [5.926, 0.173, 22.592], [10.25, 3.794, 12.562], [3.12, 0.176, 22.54], [0.681, 3.677, 22.598], [9.747, 7.176, 21.064], [8.184, 1.896, 18.487], [0.177, 6.911, 17.102], [9.746, 3.673, 21.072], [6.901, 7.299, 18.661], [8.336, 5.426, 20.58], [8.374, 7.177, 22.533], [3.089, 5.421, 20.58], [1.831, 8.928, 22.161], [3.087, 1.928, 20.586], [4.494, 3.67, 21.071], [1.659, 7.25, 18.447], [5.61, 5.419, 20.781], [0.276, 3.555, 17.262], [4.147, 5.409, 16.928], [6.642, 5.532, 16.945], [7.322, 8.399, 12.785], [9.42, 5.285, 16.975], [4.195, 0.696, 15.253], [7.202, 8.007, 14.48], [4.263, -0.009, 18.741], [8.333, 1.329, 13.013], [0.629, 2.438, 13.235], [2.446, 8.605, 15.064], [1.728, 3.507, 18.701], [6.197, 8.886, 16.668], [-0.143, 1.991, 14.711], [2.537, 1.283, 15.117]]}, "run_times": ["melt and quench of 2 cells with the learned potential PET-MAD, 64 runs (156 atoms): 2,518 to 5,607 s each on 4 vCPUs (AMD EPYC, Intel Xeon).", "r²SCAN relaxation, 128 runs (156 atoms): 89 to 1,239 s each on 16 vCPUs (AMD EPYC, Intel Xeon).", "HSE06 single point, 3 runs (156 atoms): 444 to 1,556 s each on 16 vCPUs (AMD EPYC, Intel Xeon)."]}